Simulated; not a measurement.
{"formula": "SrSnO3", "space_group": "Cmcm", "property": "point defect", "of": {"defect": "Sn vacancy"}, "method": {"name": "HSE06 supercell at one k-point, with the atoms held where r²SCAN left them after a search in PBEsol, and corrected for its size", "program": "VASP 6.6.1, with our DFT code for the band gap and the permittivities, and pydefect 0.10.1 for the correction", "known_error": "This sort of defect wasn't checked systematically, but donors' levels deeper than 0.1 eV were 0.3 eV from measured ones on average, and anion vacancies' 0.5 eV; it binds localised holes less deeply than our study in r²SCAN, by up to 2 eV in the widest gaps."}, "notes": ["Charges from +4 to −4 were calculated, in a supercell of 50 atoms whose images lie 9.5 Å apart. There, at one mean-value k-point, away from Γ, VASP relaxed 74 defect structures with PBEsol, and then, with r²SCAN, the best at each charge that the defect held. A relaxation stops, often at its first step in the second functional, once it is predicted to gain under 4 meV more in the first or 8 meV in the second, and that gain is counted. One that runs out of steps may have up to 50 meV left. The size correction (after Kumagai and Oba) uses a static permittivity of 11.0 to 13.3 by axis.", "The remaining notes are on the crystal's structure and ground state.", "The gap in r²SCAN is typically 20 to 30% too narrow, by our tests."], "caution": "Some of these results are doubtful; see the notes after them.", "structure": {"cell": {"a": 3.187, "b": 10.78, "c": 7.706}, "sites": [["Sr", "4c", 0, 0.2562, 0.25], ["Sn", "4a", 0, 0, 0], ["O", "4c", 0, 0.9337, 0.25], ["O", "8f", 0, 0.3748, 0.5489]], "relaxed_in": "r²SCAN", "starting_structure": "a calculated one from the Alexandria database"}, "values": {"stable_charges": null, "transition_levels": null}, "ground_state": {"method": "r²SCAN", "program": "our DFT code", "energy_above_hull_meV_per_atom": 68, "magnetic_order": "none"}, "notes_on_the_results": {"notes": ["VASP then ran HSE06 on nine of the defect's structures and on the perfect cell, with the atoms held. Those are the states that were stable in r²SCAN or might become so, and the hybrid hasn't tested any other charge. The valence-band top is the perfect cell's highest level, moved by r²SCAN's step from its k-point to the true top, and the gap of 4.1 eV is HSE06's by our DFT code. These values leave out spin–orbit coupling, which hardly changes the ground state's gap.", "Its levels in HSE06 aren't settled, since not every run finished soundly.", "Counting from the valence-band top, the study from r²SCAN's energies, in the same gap, has (+4/+2) unsettled at 0.45 eV; (+2/+1) at 1.22 eV; (+1/0) at 1.36 eV; (0/−1) at 1.90 eV; (−1/−3) unsettled at 2.03 eV; (−3/−4) at 2.90 eV. That study's energy at a charge of −3 isn't plain r²SCAN's, whose self-interaction tends to spread a carrier. The trapped hole's energy is taken from its orbital, as calculated in the same structure without that carrier. Not all of that study's levels are settled.", "These further numbers aren't settled. By HSE06's own states, at +4, +2, +1, 0, −1, −2, −3 and −4, (+4/+2) lies 0.36 eV above the valence-band top, (+2/−1) lies 1.54 eV above the valence-band top, (−1/−2) lies 1.89 eV below the conduction-band bottom, (−2/−3) lies 1.83 eV below the conduction-band bottom and (−3/−4) lies 1.59 eV below the conduction-band bottom.", "The remaining notes are on the crystal's structure and ground state.", "The crystal lies 68 meV per atom above another structure of this formula, a measured one (COD 9014162) in space group Pnma."]}, "run_times": {"this_property": ["Our DFT code, r²SCAN single point (10 atoms, 80 k-points): 4 s on 4 vCPUs (AMD EPYC).", "Our DFT code, HSE06 single point with band energies (10 atoms, 48 k-points, bands at 1 k-point): 31 s on 16 vCPUs (Intel Xeon).", "Our DFT code, r²SCAN single point with band energies (10 atoms, 144 k-points, bands at 4 k-points): 9 s on 4 vCPUs (Intel Xeon).", "Our DFT code, r²SCAN DFPT Γ-point phonons, permittivity and Born charges with their ground state (10 atoms, 80 k-points, further k-points of its own for the field's response): 31 s on 16 vCPUs (Intel Xeon).", "pydefect, finite-size charge corrections, 84 runs: 1 to 3 s each on 4 vCPUs, summing to 2.6 min.", "Its runs, timed or not, include those on the perfect crystal, and the semilocal search for the defect's structures."]}}